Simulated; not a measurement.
{"formula": "SrYAgBr6", "space_group": "P-31c", "property": "relaxed structure and formation energy", "method": {"name": "r²SCAN+rVV10", "program": "dft"}, "notes": ["A learned potential took the relaxation's first steps, and DFT finished it. No distortion of lower symmetry was looked for, except any that an order of spins or orbitals brings, so the crystal may be unstable against one.", "The hull is built from a list of measured and predicted phases of these elements, in the same method. Most of those were relaxed by a learned potential and then loosely by DFT, which in a few left the potential's cell as it was.", "In our tests the cohesive energies of 22 transition metals missed by 0.4 eV per atom on average, and a compound carries its elements' errors in proportion.", "Our list of phases has no other structure of this formula, so none was compared.", "r²SCAN+rVV10 puts Cu's and Ag's filled d levels too high, so such a compound's gap is typically 1 to 2 eV too narrow, and can close."], "values": {"formation_energy_eV_per_atom": -1.82, "energy_above_hull_meV_per_atom": 32, "cohesive_energy_eV_per_atom": 3.86, "band_gap_eV": 3.78, "gap_is_direct": false, "least_direct_gap_eV": 3.81, "density_g_per_cm3": 4.33, "volume_Å3_per_atom": 32.57, "magnetic_order": "none", "dimensions_of_bonding": 3, "is_polar": false, "nearest_neighbours_Å": {"Y–Br": 2.8, "Ag–Br": 2.86, "Sr–Br": 3.04}, "neighbours": {"Ag": "6 Br at 2.86 Å [AgBr₆ octahedron, angles 85 to 93°]", "Sr": "6 Br at 3.04 Å [SrBr₆ octahedron]", "Y": "6 Br at 2.80 Å [YBr₆ octahedron]", "Br": "1 Y at 2.80 Å, 1 Ag at 2.86 Å and 1 Sr at 3.04 Å"}, "lowest_mixture_of_other_formulas": [{"formula": "YBr3", "space_group": "C2/m", "share_of_atoms": 0.444, "formation_energy_eV_per_atom": -2.13, "structure_is_from": "the Materials Project"}, {"formula": "Sr2AgBr5", "space_group": "C2/c", "share_of_atoms": 0.444, "formation_energy_eV_per_atom": -1.929, "structure_is_by_analogy": true}, {"formula": "AgBr", "space_group": "Fm-3m", "share_of_atoms": 0.111, "formation_energy_eV_per_atom": -0.436, "structure_is_from": "the Materials Project"}], "energy_above_that_mixture_meV_per_atom": 32}, "structure": {"cell": {"a": 7.145, "c": 13.263}, "sites": [["Ag", "2c", "1/3", "2/3", 0.25], ["Sr", "2b", 0, 0, 0], ["Y", "2d", "2/3", "1/3", 0.25], ["Br", "12i", 0.0067, 0.3562, 0.6279]], "relaxed_in": "r²SCAN+rVV10", "before_relaxation": {"source": "a calculated one from the Alexandria database", "space_group": "P-31c", "cell": {"a": 7.266, "c": 13.555}, "sites": [["Ag", "2c", "1/3", "2/3", 0.25], ["Sr", "2b", 0, 0, 0], ["Y", "2d", "2/3", "1/3", 0.25], ["Br", "12i", 0.0104, 0.3556, 0.6299]]}}, "notes_on_the_results": {"notes": ["Through its 6 Br, Ag shares edges with 3 Y, and corners with 6 Sr. Through its 6 Br, Sr shares corners with 6 Ag and 6 Y. Through its 6 Br, Y shares edges with 3 Ag, and corners with 6 Sr.", "The formation energy is relative to fcc Ag, fcc Sr (ferromagnetic in r²SCAN+rVV10, unlike the real metal; the moments lower that metal by about 8 meV per Sr atom), hcp Y (ferromagnetic in r²SCAN+rVV10, unlike the real metal; the moments lower that metal by about 40 meV per Y atom) and solid Br₂.", "No moments survive from a start with parallel spins.", "The band gap is indirect, from a point near k = (0.33, 0.33, 0.42) to M. The least direct gap lies at a point near k = (0.33, 0.33, 0.41). Here k is in the reciprocal axes of the conventional cell."], "on_the_method": {"known_error": "On compounds with a large volume per atom in our tests, it missed measured formation enthalpies by 0.06 eV per atom and volumes by 1.7% on average. Its competing phases and elements may have used any of our builds. Put on one zero, their energies agreed within 0.13 meV per atom in nine of ten, but about one magnetic run in fifty ended in another state."}}, "run_times": {"relaxation_and_ground_state": ["The learned potential PET-MAD, first guess at the structure, which DFT may not use (18 atoms): 21 s on 4 vCPUs (Intel Xeon).", "r²SCAN+rVV10 single point, 2 runs (18 atoms): 10 s (32 k-points, spin-polarised) and 10 s (75 k-points) on 16 vCPUs (Intel Xeon).", "r²SCAN+rVV10 relaxation (18 atoms, 32 k-points, 5 steps): 11 s on 16 vCPUs (Intel Xeon).", "r²SCAN+rVV10 single point with band energies, 2 runs (18 atoms, 32 k-points): 5 s (bands at 25 k-points) and 14 s (bands at 20 k-points) on 16 vCPUs.", "r²SCAN+rVV10 single point with band energies (18 atoms, 32 k-points, bands at 6 k-points): 21 s on 4 vCPUs (Intel Xeon).", "Together these used 16 vCPU-minutes."]}}